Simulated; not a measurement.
{"formula": "ScInO3", "space_group": "Pnma", "property": "phonon spectrum", "method": {"name": "harmonic phonons by finite displacements in r²SCAN", "program": "Our DFT code for the forces and phonopy 4.13 for the interpolation, with our own scripts for the force constants and sums", "known_error": "In our tests of r²SCAN, 11 of 136 crystals with a measured structure had an imaginary mode, and in 7 crystals whose lowest mode was at 20i to 73i cm⁻¹, VASP's lay within 9 cm⁻¹ of it."}, "notes": ["The force constants are from frozen waves at 8 distinct wavevectors, on a superlattice that is at least 10 Å across.", "The LO–TO splitting is from Born charges and ε∞ found by perturbation theory in our DFT code with r²SCAN.", "The optical frequencies at Γ are without the shift of the longitudinal modes.", "The zone's boundary is listed only where a wave doubles the cell.", "The dispersion's lines are in the reciprocal axes of the conventional cell, and run from Γ up to the wave that doubles the primitive cell. A point with * is interpolated, which is least sure for the lowest branches, and can make a real mode imaginary. At ζ = 0 the longitudinal modes have their shift for that direction.", "A negative frequency is an imaginary one.", "Wavevectors q are in the reciprocal axes of the conventional cell.", "The remaining notes are on the crystal's structure and ground state.", "The gap in r²SCAN is typically 20 to 30% too narrow, by our tests."], "caution": "Some of these results are doubtful; see the notes after them.", "values": {"has_imaginary_modes": true, "most_imaginary_frequency_cm-1": -139, "most_imaginary_at": "Γ", "highest_frequency_cm-1": 728, "optical_frequencies_at_gamma_cm-1": [-139, -61, 60, 62, 97, 111, 112, 129, 135, 147, 153, 164, 182, 184, 185, 186, 199, 217, 222, 225, 226, 240, 271, 285, 297, 300, 326, 337, 339, 347, 349, 363, 370, 372, 377, 385, 386, 434, 438, 456, 461, 469, 470, 472, 490, 494, 548, 564, 579, 590, 592, 599, 600, 619, 642, 650, 663], "highest_longitudinal_frequency_at_gamma_cm-1": 728, "frequencies_at_zone_boundary_cm-1": {"q = (0, 0, 1/2)": [-114, -114, 39, 39, 40, 40, 92, 92, 106, 106, 131, 131, 146, 146, 175, 175, 186, 186, 220, 220, 226, 226, 248, 248, 280, 280, 283, 283, 304, 304, 310, 310, 339, 339, 361, 361, 376, 376, 410, 410, 441, 441, 444, 444, 481, 481, 513, 513, 535, 535, 537, 537, 612, 612, 620, 620, 648, 648, 681, 681], "q = (1/2, 0, 0)": [-98, -98, 51, 51, 72, 72, 92, 92, 95, 95, 141, 141, 149, 149, 173, 173, 178, 178, 233, 233, 239, 239, 245, 245, 258, 258, 298, 298, 309, 309, 334, 334, 358, 358, 359, 359, 362, 362, 375, 375, 465, 465, 465, 465, 487, 487, 497, 497, 555, 555, 566, 566, 594, 594, 603, 603, 629, 629, 700, 700], "q = (0, 1/2, 1/2)": [-91, -91, 20, 20, 92, 92, 102, 102, 113, 113, 120, 120, 133, 133, 156, 156, 173, 173, 219, 219, 244, 244, 256, 256, 276, 276, 280, 280, 283, 283, 322, 322, 353, 353, 359, 359, 373, 373, 404, 404, 441, 441, 450, 450, 481, 481, 517, 517, 524, 524, 545, 545, 609, 609, 615, 615, 665, 665, 666, 666], "q = (1/2, 0, 1/2)": [-67, -67, -65, -65, 78, 78, 94, 94, 129, 129, 136, 136, 144, 144, 187, 187, 191, 191, 208, 208, 210, 210, 219, 219, 277, 277, 285, 285, 320, 320, 325, 325, 350, 350, 371, 371, 375, 375, 400, 400, 443, 443, 454, 454, 488, 488, 504, 504, 561, 561, 575, 575, 585, 585, 617, 617, 622, 622, 678, 678], "q = (1/2, 1/2, 0)": [12, 12, 12, 12, 89, 89, 89, 89, 114, 114, 114, 114, 152, 152, 152, 152, 211, 211, 211, 211, 247, 247, 247, 247, 273, 273, 273, 273, 321, 321, 321, 321, 358, 358, 358, 358, 377, 377, 377, 377, 465, 465, 465, 465, 486, 486, 486, 486, 566, 566, 566, 566, 590, 590, 590, 590, 667, 667, 667, 667], "q = (0, 1/2, 0)": [43, 43, 54, 54, 72, 72, 77, 77, 91, 91, 121, 121, 151, 151, 169, 169, 186, 186, 196, 196, 220, 220, 222, 222, 259, 259, 299, 299, 311, 311, 353, 353, 355, 355, 357, 357, 377, 377, 398, 398, 435, 435, 463, 463, 473, 473, 486, 486, 569, 569, 575, 575, 588, 588, 617, 617, 633, 633, 656, 656], "q = (1/2, 1/2, 1/2)": [44, 44, 44, 44, 102, 102, 102, 102, 132, 132, 132, 132, 142, 142, 142, 142, 189, 189, 189, 189, 220, 220, 220, 220, 291, 291, 291, 291, 310, 310, 310, 310, 366, 366, 366, 366, 388, 388, 388, 388, 449, 449, 449, 449, 499, 499, 499, 499, 566, 566, 566, 566, 594, 594, 594, 594, 657, 657, 657, 657]}, "dispersion_cm-1": {"(ζ, 0, 0)": {"ζ = 0": [-139, -61, 0, 0, 0, 62, 94, 97, 111, 112, 129, 135, 147, 153, 164, 182, 185, 186, 198, 202, 217, 225, 226, 240, 243, 271, 285, 300, 326, 337, 339, 345, 347, 349, 363, 370, 372, 382, 385, 386, 434, 456, 461, 469, 470, 472, 490, 494, 499, 548, 564, 590, 592, 595, 600, 619, 642, 650, 663, 728], "ζ = 1/4*": [-118, -74, 33, 43, 47, 91, 92, 98, 100, 104, 123, 124, 151, 152, 159, 160, 178, 201, 208, 217, 221, 227, 243, 248, 260, 269, 272, 317, 319, 328, 331, 343, 345, 352, 357, 367, 368, 370, 382, 382, 450, 458, 467, 469, 471, 490, 491, 499, 517, 544, 564, 575, 594, 598, 606, 613, 635, 639, 678, 720], "ζ = 1/2": [-98, -98, 51, 51, 72, 72, 92, 92, 95, 95, 141, 141, 149, 149, 173, 173, 178, 178, 233, 233, 239, 239, 245, 245, 258, 258, 298, 298, 309, 309, 334, 334, 358, 358, 359, 359, 362, 362, 375, 375, 465, 465, 465, 465, 487, 487, 497, 497, 555, 555, 566, 566, 594, 594, 603, 603, 629, 629, 700, 700]}, "(0, ζ, 0)": {"ζ = 0": [-61, -23, 0, 0, 0, 60, 62, 97, 111, 112, 133, 135, 147, 164, 182, 184, 185, 186, 186, 199, 217, 222, 225, 226, 240, 271, 290, 297, 300, 326, 337, 339, 347, 349, 363, 370, 372, 377, 385, 434, 438, 443, 456, 461, 469, 470, 490, 494, 548, 563, 579, 590, 592, 599, 600, 619, 623, 642, 650, 663], "ζ = 1/4*": [-38, 23, 30, 35, 54, 58, 68, 98, 103, 107, 114, 131, 149, 166, 172, 174, 185, 195, 197, 198, 207, 216, 219, 235, 239, 281, 290, 298, 300, 322, 342, 345, 350, 356, 361, 366, 374, 377, 382, 427, 436, 436, 462, 462, 464, 477, 485, 492, 555, 566, 577, 587, 589, 590, 610, 622, 623, 640, 652, 661], "ζ = 1/2": [43, 43, 54, 54, 72, 72, 77, 77, 91, 91, 121, 121, 151, 151, 169, 169, 186, 186, 196, 196, 220, 220, 222, 222, 259, 259, 299, 299, 311, 311, 353, 353, 355, 355, 357, 357, 377, 377, 398, 398, 435, 435, 463, 463, 473, 473, 486, 486, 569, 569, 575, 575, 588, 588, 617, 617, 633, 633, 656, 656]}, "(0, 0, ζ)": {"ζ = 0": [-139, -61, 0, 0, 0, 60, 62, 97, 111, 129, 135, 140, 147, 153, 164, 182, 184, 185, 199, 217, 222, 225, 226, 227, 271, 275, 285, 297, 300, 326, 337, 339, 347, 349, 363, 372, 377, 379, 386, 405, 434, 438, 456, 461, 469, 472, 490, 494, 548, 564, 579, 585, 592, 599, 600, 619, 622, 642, 663, 703], "ζ = 1/4*": [-134, -73, 39, 42, 61, 72, 80, 87, 95, 121, 122, 133, 133, 151, 154, 170, 182, 193, 212, 216, 220, 228, 246, 258, 262, 273, 275, 296, 306, 320, 325, 332, 342, 344, 353, 369, 376, 382, 392, 407, 438, 442, 444, 457, 483, 485, 490, 493, 522, 557, 562, 573, 597, 605, 612, 621, 641, 645, 667, 697], "ζ = 1/2": [-114, -114, 39, 39, 40, 40, 92, 92, 106, 106, 131, 131, 146, 146, 175, 175, 186, 186, 220, 220, 226, 226, 248, 248, 280, 280, 283, 283, 304, 304, 310, 310, 339, 339, 361, 361, 376, 376, 410, 410, 441, 441, 444, 444, 481, 481, 513, 513, 535, 535, 537, 537, 612, 612, 620, 620, 648, 648, 681, 681]}}, "density_of_states": {"bin_width_cm-1": 40, "percent_of_modes": [2, 4, 7, 9, 6, 7, 6, 7, 7, 9, 1, 7, 6, 4, 6, 5, 4, 1, 0], "percent_imaginary": 3.6}, "mean_frequency_cm-1": null, "zero_point_energy_meV_per_atom": null, "vibrational_entropy_J_per_K_mol_atoms": null, "isochoric_heat_capacity_J_per_K_mol_atoms": null}, "structure": {"cell": {"a": 5.539, "b": 8.197, "c": 5.263}, "sites": [["Sc", "4c", 0.0527, 0.25, 0.4791], ["In", "4a", 0, 0, 0], ["O", "4c", 0.4036, 0.25, 0.6642], ["O", "8d", 0.1839, 0.5872, 0.6797]], "relaxed_in": "r²SCAN", "starting_structure": "a guess, made by putting other elements into a known structure and scaling its cell"}, "ground_state": {"method": "r²SCAN", "program": "our DFT code", "energy_above_hull_meV_per_atom": 141, "magnetic_order": "none"}, "notes_on_the_results": {"notes": ["There are imaginary modes at 5 of the 8 wavevectors that were calculated. The lowest calculated mode is 139i cm⁻¹ at Γ. It has 85% of its kinetic energy on O. O moves furthest. So the crystal would distort at 0 K, unless zero-point motion prevents it. Heat can make such a structure stable, which harmonic phonons can't show.", "The sums over the modes don't count as values, since they need every mode to be real. With every imaginary mode, which is 3.6% of all, taken as a real one of the same size, the sums over the zone give a mean frequency of 330 cm⁻¹, a zero-point energy of 61.4 meV per atom, and at 298 K an entropy of 22.0 and a heat capacity of 19.7 J/(K·mol of atoms).", "The remaining notes are on the crystal's structure and ground state.", "Another structure of this formula, one from OQMD in space group R-3, lies 103 meV per atom below the crystal."]}, "run_times": {"this_property": ["Our DFT code, r²SCAN single point, 21 runs (20 atoms, 64 k-points): 22 to 50 s each on 4 vCPUs, summing to 14 min.", "Our DFT code, r²SCAN single point, 60 runs (40 atoms, 32 k-points): 18 to 41 s each on 16 vCPUs (AMD EPYC), summing to 24 min.", "Our DFT code, r²SCAN DFPT permittivity and Born charges with their ground state (20 atoms, 36 k-points, further k-points of its own for the field's response): 20 s on 16 vCPUs (AMD EPYC).", "phonopy, phonon spectrum and thermal properties from given force constants (20 atoms): 4 s on 4 vCPUs (AMD EPYC).", "phonopy, phonon density of states from given force constants (20 atoms): 2 s on 4 vCPUs (AMD EPYC).", "phonopy, phonon dispersion from given force constants (20 atoms): 2 s on 4 vCPUs (AMD EPYC).", "Together these used 7.4 vCPU-hours."]}}